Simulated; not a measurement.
{"formula": "NpIr5P2", "space_group": "Immm", "property": "Mössbauer parameters", "of": {"nucleus": "193Ir"}, "method": {"name": "r²SCAN", "program": "dft", "known_error": "These runs use the DFT code's usual PAW data, as the ground state did."}, "notes": ["The hyperfine field rests on the calculated magnetic order, leaves out its orbital and dipolar parts, which can be as large, and isn't given as a value. It has hardly been tested at this nucleus, and may be several times off.", "Spin–orbit coupling is left out, which can move the gradients at and beside Np and Ir. In our tests it moved some heavy elements' by next to nothing, and Bi's in Bi₂Se₃ by over half.", "The gradients are those of the magnetic state, whose order, uneven filling of the orbitals or slight distortion can give a site a gradient or an asymmetry that the structure's symmetry forbids.", "Where the asymmetry is near 1, the signs and Vzz's axis say little.", "The remaining notes are on the crystal's structure and ground state.", "A partly filled 5f shell has several states in r²SCAN, and a calculation can end in one that is up to 0.1 eV per atom above the lowest, with another gap and another ranking of the magnetic orders. In our tests, r²SCAN's volumes for metals with moments on uranium, plutonium or americium ran from 6% too small to 15% too large.", "The ground state's moments on neptunium are the spins alone, without the orbital moments that spin–orbit coupling brings. The real moments on neptunium, and their order, may be quite different, and in many such metals they vanish.", "DFT can miss strong correlation in the 5f bands of neptunium, so the real states at the Fermi level may be quite different.", "r²SCAN can give a metal moments that are too large, or that the real one lacks, and can choose the wrong order."], "caution": "Some of these results are doubtful; see the notes after them.", "structure": {"cell": {"a": 3.921, "b": 6.801, "c": 9.288}, "sites": [["Np", "2a", 0, 0, 0], ["Ir", "2d", 0.5, 0, 0.5], ["Ir", "8l", 0, 0.2071, 0.3552], ["P", "4j", 0.5, 0, 0.252]], "relaxed_in": "r²SCAN", "starting_structure": "a calculated one from the Alexandria database"}, "values": {"sites": {"Ir1": {"isomer_shift_mm_per_s": -0.13, "quadrupole_splitting_mm_per_s": null, "contact_hyperfine_field_T": null}, "Ir2": {"isomer_shift_mm_per_s": -0.26, "quadrupole_splitting_mm_per_s": -1.1, "Vzz_1e21_V_per_m2": -6.45, "asymmetry": 0.82, "Vzz_axis": "at 19° to its shortest bond (to P)", "contact_hyperfine_field_T": null}}, "mean_isomer_shift_mm_per_s": -0.24}, "ground_state": {"method": "r²SCAN", "program": "dft", "energy_above_hull_meV_per_atom": 0, "magnetic_order": "antiferromagnetic"}, "notes_on_the_results": {"notes": ["The parameters are for atoms at rest. Velocities are for the γ ray of 73 keV. The splitting has the sign of eQVzz, for the ground level's tabulated quadrupole moment Q of +751 mb (Stone, IAEA, INDC(NDS)-0833, 2021). A site's number counts its element's sites in the structure's order.", "At Ir1 the quadrupole splitting comes out as 0.49 mm/s in size. That isn't given as a value, since a coarser mesh of k-points changes it by 0.22 mm/s.", "At Ir1 the calculation gives a contact hyperfine field of size 5.3 T.", "At Ir2, a coarser mesh of k-points changes the quadrupole splitting by 0.16 mm/s.", "At Ir2 the calculation gives a contact hyperfine field of size 8.3 T.", "By Löwdin's projections in the DFT code, Ir2's d orbitals hold 7.99 electrons, and dxy + dx²−y² − (dxz + dyz)/2 − dz² is +0.07, with z along the axis of Vzz. These counts move charge from anions to cations, so they compare only between sites with like neighbours, and to about 0.03 electron. A positive imbalance makes Vzz more positive, but uneven p orbitals, which aren't counted, often outweigh it.", "The isomer shift is against Ir metal, from the density at the nucleus by a straight line that is fitted to the measured shifts of 7 sites. So few sites make the known error itself unsure, and five of them are complex ions, which we calculated in salts of our own choice."]}, "run_times": {"this_property": ["r²SCAN single point with electric field gradients (16 atoms, 770 k-points, spin-polarised): 3.8 min on 16 vCPUs (Intel Xeon).", "r²SCAN single point with electric field gradients on a coarser k-mesh as a check (16 atoms, 360 k-points, spin-polarised): 1.9 min on 16 vCPUs (Intel Xeon).", "r²SCAN single point (16 atoms, 360 k-points, spin-polarised): 2.3 min on 16 vCPUs (Intel Xeon).", "Together these used 2.1 vCPU-hours."]}}